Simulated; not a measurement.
{"formula": "C6H12CaO14P2", "space_group": "P-1", "property": "electric field gradients and quadrupole couplings", "method": {"name": "r²SCAN+rVV10", "program": "dft", "known_error": "In our tests on 74 crystals, 83 quadrupole couplings of various elements lay typically 10% from the measured ones, and within 25% four times in five, though small ones can be far off."}, "notes": ["The gradients are for atoms at rest. Vzz is the tensor's principal value of largest size. A coupling is the size of eQVzz/h, for the isotope's tabulated quadrupole moment Q (Stone, IAEA, INDC(NDS)-0833, 2021). A site's number counts its element's sites in the structure's order.", "Our tests had no ²H. Where water or a CH₃, NH₃ or NH₄ group turns, a measured coupling is an average, and can be far smaller.", "The remaining notes are on the crystal's structure and ground state.", "The gap in r²SCAN+rVV10 is typically 20 to 30% too narrow, by our tests."], "caution": "Some of these results are doubtful; see the notes after them.", "values": {"sites": {"Ca": {"Vzz_1e21_V_per_m2": 3.3, "asymmetry": 0.64, "isotope": "43Ca", "quadrupole_coupling_size_MHz": 3.25, "highest_NQR_line_MHz": 0.667}, "H1": {"Vzz_1e21_V_per_m2": 2.9, "asymmetry": 0.04, "isotope": "2H", "quadrupole_coupling_size_MHz": 0.2, "highest_NQR_line_MHz": 0.152}, "H2": {"Vzz_1e21_V_per_m2": 2.94, "asymmetry": 0.05, "isotope": "2H", "quadrupole_coupling_size_MHz": 0.203, "highest_NQR_line_MHz": 0.155}, "H3": {"Vzz_1e21_V_per_m2": 3.82, "asymmetry": 0.1, "isotope": "2H", "quadrupole_coupling_size_MHz": 0.264, "highest_NQR_line_MHz": 0.204}, "H4": {"Vzz_1e21_V_per_m2": 2.8, "asymmetry": 0.11, "isotope": "2H", "quadrupole_coupling_size_MHz": 0.193, "highest_NQR_line_MHz": 0.15}, "H5": {"Vzz_1e21_V_per_m2": 2.8, "asymmetry": 0.16, "isotope": "2H", "quadrupole_coupling_size_MHz": 0.194, "highest_NQR_line_MHz": 0.153}, "H6": {"Vzz_1e21_V_per_m2": 2.3, "asymmetry": 0.16, "isotope": "2H", "quadrupole_coupling_size_MHz": 0.159, "highest_NQR_line_MHz": 0.126}, "C1": {"Vzz_1e21_V_per_m2": -2.95, "asymmetry": 0.81}, "C2": {"Vzz_1e21_V_per_m2": 3.04, "asymmetry": 0.15}, "C3": {"Vzz_1e21_V_per_m2": 3.77, "asymmetry": 0.74}, "P": {"Vzz_1e21_V_per_m2": -5.91, "asymmetry": 0.85}, "O1": {"Vzz_1e21_V_per_m2": 15.8, "asymmetry": 0.43, "Vzz_axis": "at 19° to its shortest bond (to C)", "isotope": "17O", "quadrupole_coupling_size_MHz": 9.78, "highest_NQR_line_MHz": 2.84}, "O2": {"Vzz_1e21_V_per_m2": 7.95, "asymmetry": 0.1, "Vzz_axis": "towards a neighbouring P", "isotope": "17O", "quadrupole_coupling_size_MHz": 4.92, "highest_NQR_line_MHz": 1.47}, "O3": {"Vzz_1e21_V_per_m2": 8.12, "asymmetry": 0.25, "Vzz_axis": "towards a neighbouring P", "isotope": "17O", "quadrupole_coupling_size_MHz": 5.03, "highest_NQR_line_MHz": 1.49}, "O4": {"Vzz_1e21_V_per_m2": -12.6, "asymmetry": 0.46, "Vzz_axis": "at 87° to its shortest bond (to C)", "isotope": "17O", "quadrupole_coupling_size_MHz": 7.79, "highest_NQR_line_MHz": 2.25}, "O5": {"Vzz_1e21_V_per_m2": -12.4, "asymmetry": 0.87, "Vzz_axis": "at 89° to the line to its nearest atom, an H", "isotope": "17O", "quadrupole_coupling_size_MHz": 7.69, "highest_NQR_line_MHz": 2.08}, "O6": {"Vzz_1e21_V_per_m2": 12.8, "asymmetry": 0.17, "Vzz_axis": "at 45° to the line to its nearest atom, an H", "isotope": "17O", "quadrupole_coupling_size_MHz": 7.93, "highest_NQR_line_MHz": 2.36}, "O7": {"Vzz_1e21_V_per_m2": 11.9, "asymmetry": 0.71, "Vzz_axis": "at 32° to the line to its nearest atom, an H", "isotope": "17O", "quadrupole_coupling_size_MHz": 7.38, "highest_NQR_line_MHz": 2.05}}}, "structure": {"cell": {"a": 5.369, "b": 5.566, "c": 11.431, "alpha": 82.79, "beta": 86.62, "gamma": 85.11}, "sites": [["Ca", "1a", 0, 0, 0], ["H", "2i", 0.0229, 0.0551, 0.6044], ["H", "2i", 0.2432, 0.0128, 0.2893], ["H", "2i", 0.2581, 0.185, 0.7655], ["H", "2i", 0.4061, 0.802, 0.8154], ["H", "2i", 0.4495, 0.1596, 0.866], ["H", "2i", 0.4918, 0.7077, 0.4874], ["C", "2i", 0.0042, 0.6893, 0.6681], ["C", "2i", 0.0787, 0.077, 0.339], ["C", "2i", 0.2285, 0.6035, 0.5985], ["P", "2i", 0.2791, 0.4672, 0.1462], ["O", "2i", 0.0987, 0.5001, 0.2642], ["O", "2i", 0.1769, 0.2907, 0.0784], ["O", "2i", 0.2978, 0.7259, 0.0924], ["O", "2i", 0.2903, 0.3841, 0.5988], ["O", "2i", 0.3079, 0.0821, 0.837], ["O", "2i", 0.3481, 0.776, 0.5378], ["O", "2i", 0.4587, 0.6294, 0.8049]], "relaxed_in": "r²SCAN+rVV10", "starting_structure": "a measured one from the Crystallography Open Database"}, "ground_state": {"method": "r²SCAN+rVV10", "program": "dft", "energy_above_hull_meV_per_atom": 133, "magnetic_order": "none"}, "notes_on_the_results": {"notes": ["By Löwdin's projections, O1's p orbital along the axis of Vzz holds 1.35 electrons, and the two across it 1.77 each on average; O4's p orbital along the axis of Vzz holds 1.80 electrons, and the two across it 1.50 each on average; O6's p orbital along the axis of Vzz holds 1.36 electrons, and the two across it 1.73 each on average. These counts move charge from anions to cations, so they compare only between sites with like neighbours, and to about 0.03 electron. In our tests such counts followed large changes of a gradient, but not always those of about 10%.", "Where the asymmetry is near 1, Vzz's sign and axis say little.", "The remaining notes are on the crystal's structure and ground state.", "Its volume ends 7% smaller than in the measured structure from which it began. The calculation leaves out thermal and zero-point expansion."]}, "run_times": {"this_property": ["r²SCAN+rVV10 single point with electric field gradients (35 atoms, 128 k-points): 17 s on 16 vCPUs (AMD EPYC).", "r²SCAN+rVV10 single point (35 atoms, 128 k-points): 23 s on 16 vCPUs (AMD EPYC).", "Together these used 11 vCPU-minutes."]}}